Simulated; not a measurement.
{"material": "amorphous Ni₆₀N₂₂Si₉W₉", "nominal_atomic_percent": {"N": 22.0, "Ni": 60.0, "Si": 9.0, "W": 9.0}, "how_its_cells_were_made": "The learned potential PET-MAD-S 1.6 cooled 6 melts of about 100 atoms (starting temperature 2800 to 3500 K) at 62 to 77 K/ps, with its pressure corrected to DFT's, to 45% of their starting temperature, and then to 300 K in a few ps. VASP, in r²SCAN at one k-point, without spin, then relaxed each glass's atoms and volume at 0 K. Springs keep nitrogen atoms from pairing while a cell is hot, so a real melt might lose that nitrogen as gas. So fast a quench leaves more disorder than a real glass has, and the composition may really crystallise or unmix. A quench can leave far fewer Si–N bonds than a sputtered film has.", "cell": "Number 5 of 6. One cell's values scatter about the glass's.", "atoms_in_the_cell": {"N": 22, "Ni": 60, "Si": 9, "W": 9}, "structure": {"method": "A learned potential's quench, relaxed in r²SCAN by VASP.", "cubic_cell_side_angstrom": 10.349, "positions_angstrom": {"N": [[5.34, 10.27, 4.32], [4.64, 10.04, 1.38], [6.77, 1.73, 0.49], [7.0, 8.93, 6.88], [3.42, 1.87, 5.28], [4.46, 0.67, 7.78], [2.11, 0.21, 3.38], [3.16, 7.97, 4.62], [4.11, 3.63, 0.01], [7.58, 1.26, 5.39], [7.22, 1.29, 8.01], [6.32, 4.68, 1.99], [5.63, 3.41, 7.07], [8.4, 9.02, 3.88], [8.9, 3.83, 7.13], [7.24, 4.45, 5.17], [7.76, 2.72, 3.14], [5.88, 6.3, 7.01], [0.71, 0.17, 5.79], [4.17, 4.5, 4.77], [5.07, 2.13, 2.72], [1.29, 1.46, 9.12]], "Ni": [[6.48, 1.57, 3.84], [3.27, 5.11, 9.32], [0.25, 3.52, 6.3], [10.24, 0.12, 9.08], [4.95, 8.35, 4.1], [3.81, 6.23, 4.38], [3.08, 1.33, 8.75], [9.67, 8.77, 2.56], [0.68, 0.98, 2.4], [6.06, 0.01, 0.28], [5.83, 5.82, 8.98], [0.85, 9.09, 7.08], [2.32, 4.35, 5.09], [5.5, 6.2, 2.54], [0.23, 8.58, 0.31], [2.76, 2.59, 0.67], [1.42, 3.22, 2.59], [3.59, 4.9, 1.46], [4.52, 0.45, 5.92], [2.77, 7.44, 6.34], [4.66, 3.31, 8.63], [3.72, 7.35, 8.59], [9.34, 8.25, 8.67], [0.36, 2.13, 0.28], [9.37, 2.62, 8.47], [1.37, 4.7, 0.52], [8.04, 0.88, 9.65], [9.9, 9.05, 5.01], [9.43, 1.06, 5.5], [5.58, 8.43, 1.71], [5.94, 8.13, 9.64], [1.86, 0.26, 0.22], [5.22, 8.03, 6.68], [10.01, 6.29, 10.09], [2.14, 6.98, 0.22], [3.37, 7.37, 2.3], [2.27, 9.58, 5.04], [7.25, 7.65, 3.39], [7.52, 7.16, 7.48], [3.72, 8.99, 0.2], [2.85, 2.79, 6.83], [8.4, 4.99, 8.51], [8.81, 5.31, 5.89], [1.83, 5.51, 2.92], [1.44, 3.35, 8.82], [9.52, 6.67, 3.96], [3.33, 9.53, 7.62], [1.77, 9.17, 2.13], [3.73, 3.08, 3.64], [9.6, 2.7, 3.62], [7.58, 4.83, 0.56], [8.64, 0.49, 3.14], [1.46, 7.62, 4.0], [0.92, 1.3, 7.28], [8.53, 6.81, 1.61], [1.1, 6.83, 8.23], [0.81, 6.08, 5.84], [9.85, 4.78, 2.04], [7.97, 8.86, 0.44], [6.36, 6.17, 5.13]], "Si": [[9.63, 7.4, 6.61], [0.17, 4.61, 4.26], [1.86, 8.77, 9.12], [0.54, 6.96, 1.88], [7.8, 6.86, 9.76], [9.71, 4.1, 10.13], [4.49, 6.73, 0.38], [9.53, 0.12, 0.96], [2.09, 4.99, 7.34]], "W": [[7.73, 4.75, 3.38], [8.42, 2.44, 1.32], [1.58, 1.76, 4.74], [7.38, 2.7, 6.7], [5.56, 3.12, 1.13], [4.04, 0.47, 2.97], [4.57, 4.94, 6.64], [6.07, 10.13, 8.15], [7.05, 9.67, 5.12]]}}, "density": {"method": "The volume that VASP's r²SCAN gave after the learned potential's quench.", "known_error": "Against 31 measured amorphous metals it was 3% high on average, and its root-mean-square error in a change was 9%.", "g_per_cm3": 8.59}, "resistivity": {"method": "Calculated by the Kubo–Greenwood formula, in r²SCAN without spin, by our plane-wave PAW DFT code, at 500 eV on a shifted 3×3×3 mesh. The formula's delta function is broadened to a half-width of 0.1 eV at 1/e of its height. The conductivity is averaged over the axes. The structure is VASP's relaxed one, with no thermal motion, so the temperature enters only by the Fermi function. Spin–orbit coupling, localisation beyond the cell, and a real sample's impurities, voids and surfaces are left out.", "known_error": "It narrowly missed our bar on 93 measured amorphous metals with under 40% of Mn, Fe and Co. It was about 10% low on average, and the root-mean-square error of the logarithm was 26% (32% among films), against 53% for one constant. By a split made afterwards, the 71 that are based on transition metals give 21% against 28%, with 83% of clearly different pairs in the right order, where our bar is 85%. All ten that measure over 300 µΩ cm came out at 0.4 to 0.7 of that. Only one of the 93 held nitrogen, and none was a boride or phosphide of an early transition metal.", "at_300_k_microohm_cm": 176.0, "at_other_broadenings_microohm_cm": {"0.05 eV": 170.0, "0.2 eV": 177.0, "0.4 eV": 175.0}, "notes_on_the_results": {"cautions": ["Among the checked alloys that were calculated at 100 to 200 µΩ cm, one constant did as well as this method (22%), so a small difference from another such alloy may not be real."]}}, "density_of_states": {"method": "Our sums over the same levels, in r²SCAN without spin, by our plane-wave PAW DFT code, each broadened by exp(−x²/s²) with s = 0.15 eV, and counting both spins.", "known_error": "It wasn't checked against measurements. A measured Sommerfeld coefficient is larger than the bare one, by the electrons' coupling to vibrations and spins.", "at_the_fermi_level_per_ev_and_atom": 0.71}, "run_times": ["r²SCAN ground state and Kubo–Greenwood sums in our DFT code (100 atoms): 169 s on 16 vCPUs (AMD EPYC)."]}